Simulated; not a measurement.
{"formula": "KAl3(SO4)2(OH)6", "space_group": "R-3m", "property": "quasiparticle band gap", "method": {"name": "G₀W₀ from r²SCAN, without phonons or spin–orbit coupling", "program": "dft", "known_error": "In our tests on 11 crystals to which it gave over 7 eV, G₀W₀ from r²SCAN missed the measured band gap by 0.45 eV on average and by up to 0.9, and was too wide in all five oxides and too narrow in three of four fluorides."}, "notes": ["Excitons absorb light below this gap: by some tens of meV in a covalent semiconductor, by up to several tenths of an eV in an oxide, and by 1 to 4 eV where molecular ions or separate groups, such as NO₂⁻ or VO₄³⁻, hold them.", "The DFT code gives the quasiparticle levels, and our own scripts extrapolate them in plane waves and k-points and interpolate them onto a denser mesh of k-points.", "Coordinates of k are in the reciprocal axes of the conventional cell."], "values": {"band_gap_eV": 9.68, "gap_type": "indirect", "valence_top_at": "zone-boundary point k = (0.5, 0, 0.5)", "conduction_bottom_at": "Γ", "least_direct_gap_eV": 10.11, "least_direct_gap_at": "Γ", "numerical_error_eV": 0.09, "quasiparticle_weight_at_valence_top": 0.82, "quasiparticle_weight_at_conduction_bottom": 0.87, "gap_between_the_same_states_in_r²SCAN_eV": 6.52, "gap_between_the_same_states_with_bare_exchange_eV": 16.9}, "structure": {"cell": {"a": 6.993, "c": 17.244}, "sites": [["K", "3a", 0, 0, 0], ["Al", "9d", 0.5, 0, 0.5], ["H", "18h", 0.1372, 0.8628, 0.5537], ["S", "6c", 0, 0, 0.3035], ["O", "6c", 0, 0, 0.388], ["O", "18h", 0.1153, 0.8847, 0.726], ["O", "18h", 0.1261, 0.8739, 0.1403]], "relaxed_in": "r²SCAN", "starting_structure": "a measured one from the Crystallography Open Database"}, "ground_state": {"method": "r²SCAN", "program": "dft", "energy_above_hull_meV_per_atom": 0, "band_gap_eV": 6.52, "magnetic_order": "none"}, "notes_on_the_results": {"notes": ["On 27 k-points, with the screening and the empty bands cut off at 100 eV, G₀W₀'s gap is an unconverged 9.12 eV. Extrapolating the mesh, from 8 and 27 points, changes that by −0.01 eV. Extrapolating the basis, by runs with harder PAW files and cutoffs of up to 260 eV on a coarser mesh, and by a remainder that is fitted to higher cutoffs in small cells, changes it by +0.57 eV. The numerical error is about ±0.09 eV, mostly from the basis.", "Leaving out phonons usually makes so wide a gap wider than the real one, but G₀W₀ itself can fall short here, and the two errors then partly cancel: against measured gaps with the phonons' narrowing removed, G₀W₀ from r²SCAN was 0.3 eV too narrow in MgO and 0.9 in LiF."]}, "run_times": {"this_property": ["G₀W₀@r²SCAN quasiparticle energies with their ground state, 5 runs (26 atoms): from 19 s (4 k-points, 613 bands, 100 eV screening cutoff) to 66 s (3×3×3 k-mesh, 613 bands, 100 eV screening cutoff) on 4 vCPUs (Intel Xeon), summing to 3.2 min.", "G₀W₀@r²SCAN quasiparticle energies with their ground state (26 atoms, 4 k-points, 2,389 bands, 260 eV screening cutoff): 85 s on 16 vCPUs (Intel Xeon).", "r²SCAN single point with band energies (26 atoms, 50 k-points, bands at 5 k-points): 9 s on 4 vCPUs (Intel Xeon).", "Together these used 36 vCPU-minutes."]}}